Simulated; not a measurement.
{"formula": "Li2Se", "space_group": "Fm-3m", "property": "lattice thermal conductivity", "of": {"temperature_K": 600}, "method": {"name": "the phonons' Boltzmann equation with three-phonon, four-phonon and isotope scattering, and wave-like tunnelling between branches, on forces from r²SCAN", "program": "The DFT code, phono3py 4.13 and FourPhonon 1.3, with our own scripts for the force constants", "known_error": "In our tests near 300 K, some in PBEsol, crystals that were too anharmonic for this method or had imaginary modes came out at 0.3 to 4 times the measured value."}, "notes": ["Wavevectors q are in the reciprocal axes of the conventional cell.", "The remaining notes are on the crystal's structure and ground state.", "The gap in r²SCAN is typically 20 to 30% too narrow, by our tests."], "caution": "Some of these results are doubtful; see the notes after them.", "structure": {"cell": {"a": 5.985}, "sites": [["Li", "8c", 0.25, 0.25, 0.25], ["Se", "4a", 0, 0, 0]], "relaxed_in": "r²SCAN", "starting_structure": "a measured one from the Crystallography Open Database"}, "values": {"conductivity_W_per_m_K": null}, "ground_state": {"method": "r²SCAN", "program": "dft", "energy_above_hull_meV_per_atom": 0, "magnetic_order": "none"}, "notes_on_the_results": {"notes": ["The conductivity isn't settled, since in displacements as large as thermal motion's at 600 K the cubic forces are 36.6% of the harmonic ones, and we trust force constants of the lattice at rest only up to 30%. Its phonons' widths are on average 4.6% of their frequencies. The fitted force constants give no imaginary phonon.", "The solution itself came to 4.96 W/(m K), as a mean over directions. That and the figures below may be far off, and count as no values. In our tests, crystals that were too anharmonic mostly came out at 0.4 to 0.9 times their measured conductivities, but CuI at 4 times. The force constants were fitted to the forces in 70 randomly displaced supercells, with Born charges found by perturbation theory with r²SCAN.", "The heat capacity is 2.24 MJ/(m³ K). In displacements as large as classical thermal motion's, the cubic forces are 37% of the harmonic ones. The strongest bonds set that figure, which says little of a loosely held atom. Over all the modes, most of which carry little heat, the phonons' widths are on average 4.6% of their frequencies. Four-phonon collisions make 18% of the scattering of those that carry the heat.", "Half of the heat is carried by phonons below 75 cm⁻¹, and nine tenths below 280, in a spectrum that reaches 465 and whose widest gap runs from 155 to 240. Half is carried by free paths of over 15 nm, in modes that hold 2.2% of the heat capacity. Half is carried by phonons that are faster than 2.8 km/s, and half by those that live longer than 5.0 ps. These medians follow whichever modes still carry the heat, so more scattering can raise them.", "By frequency, in steps of 50 cm⁻¹ from zero, the shares of the heat are 32, 37, 18, 0, 0, 6 and 5%, with 1% above 350. By branch, counted from the lowest at each wavevector, the first 6 carry 29, 29, 29, 1, 3 and 5%, and the other 3 together 4%.", "These are the 8 modes with the largest shares of the heat on this mesh of 4,913 wavevectors, each with its number of equivalent wavevectors, its frequency, speed and lifetime, and their joint share: branch 3 at q = (2/17, 0, 0), ×6, 32 cm⁻¹, 4.8 km/s, 60 ps, 4.7%; branch 2 at q = (1/17, 1/17, 1/17), ×8, 18 cm⁻¹, 3.0 km/s, 77 ps, 3.4%; branch 1 at q = (1/17, 1/17, 1/17), ×8, 18 cm⁻¹, 3.0 km/s, 77 ps, 3.4%; branch 3 at q = (1/17, 1/17, 1/17), ×8, 29 cm⁻¹, 5.0 km/s, 24 ps, 3.0%; branch 3 at q = (3/17, 1/17, 1/17), ×24, 53 cm⁻¹, 4.6 km/s, 13 ps, 2.9%; branch 1 at q = (2/17, 2/17, 0), ×12, 28 cm⁻¹, 2.9 km/s, 60 ps, 2.8%; branch 3 at q = (2/17, 2/17, 0), ×12, 46 cm⁻¹, 4.7 km/s, 14 ps, 1.8%; branch 1 at q = (3/17, 1/17, 1/17), ×24, 34 cm⁻¹, 3.0 km/s, 17 ps, 1.6%. The modes nearest Γ also stand for the longer waves that the mesh misses, so their shares, and those of the lowest frequencies, depend on the mesh. The four-phonon rates are sampled at random, so the lifetime and share of a mode that is scattered mostly that way can be far off.", "It would be 26% higher without four-phonon scattering, 3% higher with one isotope of each element, and 2% lower by relaxation times, which treat every collision as resisting the flow. Tunnelling between modes gives 5% of it, or 0.24 W/(m K), which is left out of the shares of the heat above. Our own correction for the longest sound waves, which phono3py's mesh samples poorly, gives 8% of the conductivity. In grains of 100 nm, whose walls scatter every phonon, it is 3.78 W/(m K), or 76% as much. That includes 0.24 W/(m K) of tunnelling, which was calculated again with the walls' scattering added to the modes' widths. Of the heat in those grains, tunnelling aside, half is carried below 89 cm⁻¹ and nine tenths below 295, and the lowest three branches carry 83%. Tunnelling isn't calculated again for the mean values without four-phonon scattering and with one isotope of each element, but is held at 0.24 W/(m K).", "By the fitted force constants, the lowest optical mode at Γ is 283 cm⁻¹, with 85% of its kinetic energy on Li and 15% on Se; and the lowest mode of the waves that double the cell, at L, is 87 cm⁻¹, moving the atoms mostly across the wavevector, with 93% of its kinetic energy on Se. A mode can be low because its atoms are heavy, so these shares needn't show which atom is held most loosely.", "At 600 K its phonons are strongly damped. Heat then also shifts their frequencies, which is left out, and can change the value by a third or more.", "A separate calculation of its harmonic spectrum, by frozen waves, found no imaginary mode at its own wavevectors.", "The remaining notes are on the crystal's structure and ground state.", "Learned potentials relaxed some other structures of this formula and put them higher, and DFT didn't calculate them, so one may still be lower."]}, "run_times": {"this_property": ["Drawing of randomly displaced supercells: 1 s on 4 vCPUs (AMD EPYC).", "r²SCAN single point, 68 runs: from 7 s (18 atoms, 18 k-points) to 16 s (30 atoms, 16 k-points) on 4 vCPUs (AMD EPYC), summing to 13 min.", "r²SCAN single point, 6 runs (30 atoms): from 7 s (18 k-points) to 15 s (48 k-points) on 16 vCPUs (AMD EPYC), summing to 64 s.", "r²SCAN DFPT permittivity and Born charges with their ground state (3 atoms, 6×6×6 k-mesh, further k-points of its own for the field's response): 7 s on 4 vCPUs (AMD EPYC).", "phono3py and FourPhonon, phonon Boltzmann transport with three-phonon scattering and randomly sampled four-phonon processes, after a fit of force constants to given forces (3 atoms, 4,913 three-phonon q-points): 75 s on 16 vCPUs (Intel Xeon).", "Together these used 89 vCPU-minutes."]}}